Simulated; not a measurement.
{"formula": "CdGeN2", "space_group": "Pna2_1", "property": "point defect", "of": {"defect": "Cd vacancy"}, "method": {"name": "HSE06 supercell at one k-point, with the atoms held where r²SCAN left them after a search in PBEsol, and corrected for its size", "program": "VASP 6.6.1, with our DFT code for the band gap and the permittivities, and pydefect 0.10.1 for the correction", "known_error": "This sort of defect wasn't checked systematically, but donors' levels deeper than 0.1 eV were 0.3 eV from measured ones on average, and anion vacancies' 0.5 eV; it binds localised holes less deeply than our study in r²SCAN, by up to 2 eV in the widest gaps."}, "notes": ["Charges from +4 to −2 were calculated, in a supercell of 64 atoms whose images lie 10.4 Å apart. There, at one mean-value k-point, away from Γ, VASP relaxed 43 defect structures with PBEsol, and then, with r²SCAN, the best at each charge that the defect held. A relaxation stops, often at its first step in the second functional, once it is predicted to gain under 4 meV more in the first or 8 meV in the second, and that gain is counted. One that runs out of steps may have up to 50 meV left. The size correction (after Kumagai and Oba) uses a static permittivity of 10.8 to 11.9 by axis.", "At a charge of 0 or above, the vacancy's holes can bond the anions around it in many ways. So further starting structures brought those anions together, or moved one towards the empty site. The most promising new structures, if any, were also relaxed in r²SCAN, and count where it finds them clearly lower. A still lower one isn't ruled out.", "Only the nearest neighbours are listed, so longer bonds may be left out.", "The remaining notes are on the crystal's structure and ground state.", "The gap in r²SCAN is typically 20 to 30% too narrow, by our tests."], "caution": "Some of these results are doubtful; see the notes after them.", "values": {"host_band_gap_eV": 2.27, "stable_charges": null, "transition_levels": [{"charges": "+4/+2", "above_valence_band_eV": null, "below_conduction_band_eV": null}, {"charges": "+2/-1", "above_valence_band_eV": null, "below_conduction_band_eV": null}, {"charges": "-1/-2", "above_valence_band_eV": 1.36, "below_conduction_band_eV": 0.91}]}, "structure": {"cell": {"a": 5.613, "b": 6.891, "c": 5.425}, "sites": [["Cd", "4a", 0.0789, 0.1236, 0], ["Ge", "4a", 0.0662, 0.6254, 0.0033], ["N", "4a", 0.0475, 0.5928, 0.3435], ["N", "4a", 0.1143, 0.1576, 0.4151]], "relaxed_in": "r²SCAN", "starting_structure": "a calculated one from the Materials Project"}, "ground_state": {"method": "r²SCAN", "program": "our DFT code", "energy_above_hull_meV_per_atom": 0, "magnetic_order": "none"}, "notes_on_the_results": {"notes": ["VASP then ran HSE06 on five of the defect's structures and on the perfect cell, with the atoms held. Those are the states that were stable in r²SCAN or might become so, and the hybrid hasn't tested any other charge. The valence-band top is the perfect cell's highest level, moved by r²SCAN's step from its k-point to the true top, and the gap of 2.3 eV is HSE06's by our DFT code.", "As the Fermi level rises through the gap, the defect's charge seems to go from +4 to +2, then −1, then −2. (+4/+2) isn't settled: at a charge of +3, no state was found that holds its electron, but with a calculated band mass of 0.17 free-electron masses that would be bound too tightly for a hydrogen-like model. Whatever that state's energy, the charges +4 and +2 cross 0.56 eV above the valence-band top and 1.71 eV below the conduction-band bottom. The charge of +2 may not be stable at all, since the state at a charge of +3 may lie lower. (+2/−1) isn't settled: at a charge of 0, a further hole may well be held like the one before it, but this method can't show by how much. Whatever that state's energy, the charges +1 and −1 cross 0.51 eV above the valence-band top and 1.76 eV below the conduction-band bottom, so the acceptor level is at least that deep. The charge of +2 may not be stable at all, since the state at a charge of 0 may lie lower. (−1/−2) lies 1.36 eV above the valence-band top and 0.91 eV below the conduction-band bottom.", "Counting from the valence-band top, the study from r²SCAN's energies, in the same gap, has (+4/+2) unsettled at 0.52 eV; (+2/−1) unsettled at 0.73 eV; (−1/−2) at 1.37 eV. That study's energy at a charge of −1 isn't plain r²SCAN's, whose self-interaction tends to spread a carrier. The trapped hole's energy is taken from its orbital, as calculated in the same structure without that carrier. Not all of that study's levels are settled.", "At a charge of −2, its 4 nearest N (at first 2.25 to 2.27 Å away) move about 0.05 Å outwards. At a charge of −1, with one unpaired electron and 75% of the atoms' spin on one N, its 4 nearest N (at first 2.25 to 2.27 Å away) move about 0.1 Å outwards. At a charge of +2, one N atom nearby moves 1.5 Å, and then has 1 N at 1.24 Å, while one other N atom moves 0.9 Å. At a charge of +4, one N atom nearby moves 1.9 Å, into the empty site, and then has 1 N at 1.12 Å.", "At a charge of +2, HSE06 leaves a force of 1.5 eV/Å, net of any in the perfect cell, on an atom, so that state might gain up to some tenths of an eV by relaxing. With self-interaction taken out, the study in r²SCAN traps a hole 1.37 eV from the valence-band top, at a charge of −1. Methods can differ by half an eV or more on such a carrier, even on one structure.", "These further numbers aren't settled. By HSE06's own states, at +4, +2, +1, −1 and −2, (+2/−1) lies 0.77 eV above the valence-band top.", "The study in r²SCAN has these doubts, which the hybrid hasn't tested. With the Fermi level at the valence-band top, Ge on Cd's site and a distant vacancy of Ge together cost 2.5 eV less, so there this vacancy may turn into such a pair. With the Fermi level at the valence-band top, N on Cd's site and a distant vacancy of N together cost 0.6 eV less, so there this vacancy may turn into such a pair."]}, "run_times": {"this_property": ["Our DFT code, r²SCAN single point (16 atoms, 48 k-points): 8 s on 4 vCPUs (Intel Xeon 6975P-C).", "Our DFT code, HSE06 single point with band energies (16 atoms, 90 k-points, bands at 1 k-point): 1.9 min on 16 vCPUs (AMD EPYC).", "Our DFT code, r²SCAN single point with band energies (16 atoms, 108 k-points, bands at 4 k-points): 14 s on 4 vCPUs (AMD EPYC 9R45).", "Our DFT code, r²SCAN DFPT Γ-point phonons, permittivity and Born charges with their ground state (16 atoms, 120 k-points, further k-points of its own for the field's response): 9 s on one H100 GPU.", "pydefect, finite-size charge corrections, 53 runs: 1 to 3 s each on 4 vCPUs (AMD EPYC), summing to 1.9 min.", "Its runs, timed or not, include those on the perfect crystal, and the semilocal search for the defect's structures."]}}